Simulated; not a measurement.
{"formula": "Ni5RuRh4", "space_group": "C2/m", "property": "Bader charges", "method": {"name": "r²SCAN, with Bader's analysis of the density", "program": "our DFT code", "known_error": "In our tests on over 100 crystals, our DFT code's and VASP's mean charges of an element differed by 0.01 e in the median, and by about 0.3 e at most, in perchlorates, where our DFT code's match a calculation with all the electrons."}, "notes": ["Sites are numbered by element in the order of the structure's list, and are given only where an element's atoms differ by 0.05 e or more.", "A Bader charge is not an oxidation state: in a salt it's usually smaller, and in an alloy it also counts how the atoms share the space.", "Our own script averages the atoms' charges, and gives any maximum of the density on a bond between two like atoms of a non-metal or metalloid to those atoms.", "Electrons between the atoms, as in an electride, count as an atom's unless the density has a maximum there.", "The remaining notes are on the crystal's structure and ground state.", "r²SCAN can give a metal moments that are too large, or that the real one lacks, and can choose the wrong order."], "caution": "The crystal's structure or ground state is in some doubt; see the notes after the results.", "structure": {"cell": {"a": 13.315, "b": 3.671, "c": 5.165, "beta": 101.89}, "sites": [["Ni", "2a", 0, 0, 0], ["Ni", "4i", 0.202, 0, 0.1005], ["Ni", "4i", 0.4009, 0, 0.7061], ["Ru", "2c", 0, 0, 0.5], ["Rh", "4i", 0.1998, 0, 0.599], ["Rh", "4i", 0.4014, 0, 0.1915]], "relaxed_in": "r²SCAN", "starting_structure": "a calculated one from the Alexandria database"}, "values": {"mean_charges_e": {"Ni": 0.15, "Ru": 0.12, "Rh": -0.22}, "charges_of_unlike_sites_e": {"Ni1": 0.11, "Ni2": 0.18, "Ni3": 0.14, "Rh1": -0.19, "Rh2": -0.24}, "mean_basin_volumes_Å3": {"Ni": 10.6, "Ru": 13.7, "Rh": 14.3}}, "ground_state": {"method": "r²SCAN", "program": "our DFT code", "energy_above_hull_meV_per_atom": 57, "magnetic_order": "ferromagnetic"}, "notes_on_the_results": {"notes": ["The remaining notes are on the crystal's structure and ground state.", "The ground state leaves out spin–orbit coupling, which is strong on Ru, and can change or remove the moments, and with them the order and any gap."]}, "run_times": {"this_property": ["Our DFT code, r²SCAN single point with Bader charges (10 atoms, 756 k-points, spin-polarised): 2.2 min on 16 vCPUs (Intel Xeon)."]}}